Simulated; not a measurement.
{"formula": "Ca5ZnO6", "space_group": "C2/m", "property": "point defect", "of": {"defect": "La on Ca's site", "site": ["Ca", "4h", 0, 0.1672, 0.5]}, "method": {"name": "DD-RSH-CAM supercell at one k-point, with the atoms held where r²SCAN left them after a search in PBEsol, and corrected for its size", "program": "VASP 6.6.1, with our DFT code for the band gap and the permittivities, and pydefect 0.10.1 for the correction", "known_error": "Seventeen donors' levels were 0.19 eV from measured ones on average, but the six deeper than 0.1 eV were 0.4 off and the worst 1.7."}, "notes": ["VASP then ran DD-RSH-CAM on four of the defect's structures and on the perfect cell, with the atoms held. Those are the states that were stable in r²SCAN or might become so, with any other spin that lay lowest in PBEsol but that neither of the two could hold, and the hybrid hasn't tested any other charge. The valence-band top is the perfect cell's highest level, moved by r²SCAN's step from its k-point to the true top, and the gap of 6.6 eV is DD-RSH-CAM's by our DFT code. DD-RSH-CAM's share of exact exchange falls from 100% at short range to 27% at long range, which is the inverse of the crystal's electronic permittivity, and is half way between at 0.3 Å.", "Where La has a partly filled d or f shell, its levels are less sure, since its structures and spins come from semilocal functionals, and a hybrid too can misplace such a shell.", "This La has its usual valence at a charge of +1, so at −1 the last electrons may be trapped on the host's atoms beside it. Only the nearest neighbours are listed, so longer bonds may be left out.", "In our tests on nine oxides of Zn, Cd or main-group metals, DD-RSH-CAM's gap was always wider than the measured one, by 0.7 eV on average. So this gap may be too wide, and levels may lie nearer one edge or both than is given.", "The remaining notes are on the crystal's structure and ground state.", "The gap in r²SCAN is typically 20 to 30% too narrow, by our tests."], "caution": "Some of these results are doubtful; see the notes after them.", "structure": {"cell": {"a": 5.769, "b": 10.009, "c": 5.758, "beta": 109.37}, "sites": [["Ca", "2a", 0, 0, 0], ["Ca", "4g", 0, 0.3361, 0], ["Ca", "4h", 0, 0.1672, 0.5], ["Zn", "2d", 0, 0.5, 0.5], ["O", "4i", 0.2589, 0, 0.7417], ["O", "8j", 0.2444, 0.3381, 0.7465]], "relaxed_in": "r²SCAN", "starting_structure": "a calculated one from the Alexandria database"}, "values": {"host_band_gap_eV": 6.57, "stable_charges": [1, -1], "transition_levels": [{"charges": "+1/-1", "above_valence_band_eV": 5.94, "below_conduction_band_eV": 0.62}]}, "ground_state": {"method": "r²SCAN", "program": "our DFT code", "energy_above_hull_meV_per_atom": 58, "magnetic_order": "none"}, "notes_on_the_results": {"notes": ["Charges from +1 to −1 were calculated, in a supercell of 72 atoms whose images lie 10.0 Å apart. There, at one mean-value k-point, away from Γ, VASP relaxed 13 defect structures with PBEsol, and then, with r²SCAN, the best at each charge that the defect held. A relaxation stops, often at its first step in the second functional, once it is predicted to gain under 4 meV more in the first or 8 meV in the second, and that gain is counted. One that runs out of steps may have up to 50 meV left. The size correction (after Kumagai and Oba) uses a static permittivity of 27 to 72 by axis. Of three sites it is on the one that is lowest at a charge of +1, by 0.08 and 0.09 eV in PBEsol. Its other charges were started only there, and on another site its levels may differ.", "As the Fermi level rises through the gap, the defect's charge goes from +1 to −1. (+1/−1) lies 5.94 eV above the valence-band top and 0.62 eV below the conduction-band bottom. It takes more than one electron at once (negative U), and there the charge 0 lies 0.20 eV higher.", "Counting from the valence-band top, the study from r²SCAN's energies, in HSE06's gap of 5.1 eV, has (+1/0) at 4.46 eV; (0/−1) unsettled at 5.12 eV. That puts (+1/0) 0.68 eV below HSE06's conduction-band bottom. That study's energy at a charge of 0 isn't plain r²SCAN's, whose self-interaction tends to spread a carrier. The trapped electron's energy is taken from its orbital, as calculated in the same structure without that carrier. Not all of that study's levels are settled.", "At a charge of +1, it has 6 O at 2.40 Å, where Ca had 6 O at 2.36 Å. At a charge of −1, it has 6 O at 2.39 to 2.49 Å, where Ca had 6 O at 2.36 Å.", "With self-interaction taken out, the study in r²SCAN traps an electron 0.68 eV from the conduction-band bottom, at a charge of 0. Methods can differ by half an eV or more on such a carrier, even on one structure."]}, "run_times": {"this_property": ["Our DFT code, r²SCAN DFPT permittivity and Born charges with their ground state (12 atoms, 4×4×4 k-mesh, further k-points of its own for the field's response): 17 s on 16 vCPUs (AMD EPYC).", "Our DFT code, RPA@r²SCAN dielectric matrix at one q-point with its ground state (12 atoms, 5 k-points, 654 empty bands, 150 eV screening cutoff): 7 s on 16 vCPUs (AMD EPYC).", "Our DFT code, DD-RSH-CAM single point (12 atoms, 36 k-points): 29 s on 16 vCPUs (AMD EPYC).", "Our DFT code, DD-RSH-CAM's screened stand-in single point with band energies (12 atoms, 36 k-points, bands at 4 k-points): 54 s on 16 vCPUs (AMD EPYC).", "Our DFT code, r²SCAN single point (12 atoms, 4×4×4 k-mesh): 4 s on 4 vCPUs (AMD EPYC 9R45).", "Our DFT code, HSE06 single point with band energies (12 atoms, 36 k-points, bands at 4 k-points): 48 s on 16 vCPUs (AMD EPYC).", "Our DFT code, r²SCAN single point with band energies (12 atoms, 5×5×5 k-mesh, bands at 4 k-points): 12 s on 4 vCPUs (AMD EPYC).", "Our DFT code, r²SCAN DFPT Γ-point phonons, permittivity and Born charges with their ground state (12 atoms, 4×4×4 k-mesh, further k-points of its own for the field's response): 31 s on 16 vCPUs (AMD EPYC).", "pydefect, finite-size charge corrections, 20 runs: 2 to 4 s each on 4 vCPUs, summing to 48 s.", "Its runs, timed or not, include those on the perfect crystal, and the semilocal search for the defect's structures."]}}